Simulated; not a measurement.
{"formula": "NdCl3·6H2O", "space_group": "P2/c", "property": "band gap under pressure", "method": {"name": "r²SCAN+rVV10, from cells of slightly less and more volume with the shape and atoms relaxed, at 0 K", "program": "our DFT code", "known_error": "In our tests of r²SCAN on nine mostly stiff crystals without moments, the gap's dE/d ln V was on average 1.0 eV from the measured one and its dE/dP 7 meV per GPa, though a soft crystal's error per GPa can be many times that; none of those tests used our PAW files with 4f in the core."}, "notes": ["Its molecules, chains or layers are only weakly bound to one another, so the modulus, and any slope per GPa, is rough.", "With 4f held in the core, the band edges are those of the other electrons, and the real crystal may have a 4f level between them.", "The remaining notes are on the crystal's structure and ground state.", "Nd is calculated as trivalent, with its 4f electrons held in the core, so their moment and levels are left out. Its PAW file is pslibrary's, regenerated with an added f projector that was set by agreement with VASP.", "The gap in r²SCAN+rVV10 is usually too narrow, but the 4f levels that are left out, above all Pr's and Tb's, can really lie inside a wide gap, and make the real one narrower still."], "values": {"gap_slope_with_pressure_meV_per_GPa": 120, "gap_slope_with_log_volume_eV": -3.05, "least_direct_gap_slope_with_log_volume_eV": -3.43, "hydrostatic_bulk_modulus_GPa": 25.4}, "structure": {"cell": {"a": 7.934, "b": 6.482, "c": 12.067, "beta": 127.47}, "sites": [["Nd", "2e", 0, 0.1491, 0.25], ["O", "4g", 0.0564, 0.4236, 0.1387], ["O", "4g", 0.273, 0.0448, 0.2229], ["O", "4g", 0.338, 0.3076, 0.441], ["H", "4g", 0.0298, 0.4505, 0.8931], ["H", "4g", 0.1992, 0.4697, 0.176], ["H", "4g", 0.2584, 0.0899, 0.1399], ["H", "4g", 0.3342, 0.093, 0.7428], ["H", "4g", 0.3767, 0.3472, 0.5319], ["H", "4g", 0.4704, 0.2589, 0.4608], ["Cl", "2f", 0.5, 0.6175, 0.25], ["Cl", "4g", 0.2065, 0.1734, 0.9489]], "relaxed_in": "r²SCAN+rVV10", "starting_structure": "a measured one from the Crystallography Open Database"}, "ground_state": {"method": "r²SCAN+rVV10", "program": "our DFT code", "energy_above_hull_meV_per_atom": 0, "band_gap_eV": 6.02, "magnetic_order_without_4f_moments": "none"}, "notes_on_the_results": {"notes": ["With 2% less and more volume (steps of 0.02 in ln V), and the shape and atoms relaxed, the pressure changes by +0.54 and −0.48 GPa, which is a bulk modulus of 25.4 GPa. Each 1% of volume changes a by 0.15%, b by 0.46% and c by 0.33%, and the angles too.", "The r²SCAN+rVV10 gap changes by +60 meV when squeezed and by −62 meV when stretched, so dE/d ln V is −3.05 eV and dE/dP is 120.0 meV per GPa.", "The least direct gap changes by +67 meV when squeezed and by −70 meV when stretched, so its dE/d ln V is −3.43 eV and its dE/dP is 134.6 meV per GPa."]}, "run_times": {"this_property": ["Our DFT code, r²SCAN+rVV10 relaxation in a fixed cell, 7 runs (44 atoms, 72 k-points): from 24 s (1 step) to 55 s (5 steps) on 16 vCPUs (Intel Xeon), summing to 4.5 min.", "Our DFT code, r²SCAN+rVV10 single point with band energies, 3 runs (44 atoms, 24 k-points, bands at 38 k-points): 19 to 38 s each on 16 vCPUs (Intel Xeon), summing to 83 s.", "Together these used 95 vCPU-minutes."]}}